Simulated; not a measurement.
{"formula": "LaNi2", "space_group": "Fd-3m", "property": "electric field gradients and quadrupole couplings", "method": {"name": "r²SCAN", "program": "our DFT code", "known_error": "In our tests on 74 crystals, 83 quadrupole couplings of various elements lay typically 10% from the measured ones, and within 25% four times in five, though small ones can be far off."}, "notes": ["The gradients are for atoms at rest. Vzz is the tensor's principal value of largest size. A coupling is the size of eQVzz/h, for the isotope's tabulated quadrupole moment Q (Stone, IAEA, INDC(NDS)-0833, 2021).", "The gradient at Ni is less sure than the known error says. In our repeats of gradients over 0.3 × 10²¹ V/m² that passed our other checks, our DFT code's and VASP's sizes differed by over a quarter at 17 of 48 sites of Ni and 12 of 44 of Ir, against 4% of all others."], "values": {"sites": {"La": {"Vzz_1e21_V_per_m2": 0.0}, "Ni": {"Vzz_1e21_V_per_m2": -3.01, "asymmetry": 0.0, "Vzz_axis": "along ⟨111⟩", "isotope": "61Ni", "quadrupole_coupling_size_MHz": 11.8, "highest_NQR_line_MHz": 5.89}}}, "structure": {"origin_choice": 2, "cell": {"a": 7.311}, "sites": [["La", "8a", 0.125, 0.125, 0.125], ["Ni", "16d", 0.5, 0.5, 0.5]], "relaxed_in": "r²SCAN", "starting_structure": "a calculated one from the Materials Project"}, "ground_state": {"method": "r²SCAN", "program": "our DFT code", "energy_above_hull_meV_per_atom": 25, "magnetic_order": "none"}, "notes_on_the_results": {"notes": ["By Löwdin's projections, Ni's d orbitals hold 8.85 electrons, and dxy + dx²−y² − (dxz + dyz)/2 − dz² is +0.09, with z along the axis of Vzz. These counts move charge from anions to cations, so they compare only between sites with like neighbours, and to about 0.03 electron. A positive imbalance makes Vzz more positive, but uneven p orbitals, which aren't counted, often outweigh it."]}, "run_times": {"this_property": ["Our DFT code, r²SCAN single point with electric field gradients, 2 runs (6 atoms): 7 s (12×12×12 k-mesh) and 13 s (16×16×16 k-mesh) on 4 vCPUs (AMD EPYC).", "Our DFT code, r²SCAN single point (6 atoms, 1,024 k-points): 6 s on 4 vCPUs (AMD EPYC).", "Together these used 1.7 vCPU-minutes."]}}